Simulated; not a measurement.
{"formula": "MgPtIn2", "space_group": "Cmcm", "property": "relaxed structure and formation energy", "method": {"name": "r²SCAN", "program": "our DFT code", "known_error": "On alloys and other crystals with few anions or none in our tests, it missed measured formation enthalpies by 0.05 eV per atom and volumes by 1.5% on average. Its competing phases and elements may have used one too. Put on one zero, their energies agreed within 0.13 meV per atom in nine of ten, but about one magnetic run in fifty ended in another state."}, "notes": ["A learned potential took the relaxation's first steps, and DFT finished it. No distortion of lower symmetry was looked for, except any that an order of spins or orbitals brings, so the crystal may be unstable against one.", "The values with spin–orbit coupling rest on a further run, with no atom moved. All the others leave it out. In our tests on six compounds, our DFT code and VASP differed by 0.01 eV per atom on average in the coupling's effect on the formation energy.", "The hull is built from a list of measured and predicted phases of these elements, in the same method. Most of those were relaxed by a learned potential and then loosely by DFT, which in a few left the potential's cell as it was.", "In our tests the cohesive energies of 22 transition metals missed by 0.4 eV per atom on average, and a compound carries its elements' errors in proportion.", "The states at the Fermi level are averaged over about 0.1 eV.", "The formation energy is relative to hcp Mg, fcc Pt and tetragonal In.", "Our list of phases has no other structure of this formula, so none was compared."], "structure": {"cell": {"a": 4.08, "b": 9.675, "c": 8.394}, "sites": [["Mg", "4c", 0, 0.0661, 0.25], ["Pt", "4c", 0, 0.7768, 0.25], ["In", "8f", 0, 0.3581, 0.0498]], "relaxed_in": "r²SCAN", "before_relaxation": {"source": "a calculated one from the Alexandria database", "space_group": "Cmcm", "cell": {"a": 4.117, "b": 9.69, "c": 8.522}, "sites": [["Mg", "4c", 0, 0.0649, 0.25], ["Pt", "4c", 0, 0.7741, 0.25], ["In", "8f", 0, 0.3579, 0.0516]]}}, "values": {"formation_energy_eV_per_atom": -0.544, "energy_above_hull_meV_per_atom": 14, "cohesive_energy_eV_per_atom": 3.59, "band_gap_eV": 0.0, "states_at_fermi_level_per_eV_per_atom": 0.35, "unenhanced_sommerfeld_coefficient_mJ_per_K2_per_mol_of_atoms": 0.82, "density_g_per_cm3": 9.0, "volume_Å3_per_atom": 20.71, "magnetic_order": "none", "formation_energy_with_spin_orbit_eV_per_atom": -0.531, "band_gap_with_spin_orbit_eV": 0.0, "states_at_fermi_level_with_spin_orbit_per_eV_per_atom": 0.34, "dimensions_of_bonding": 3, "is_polar": false, "nearest_neighbours_Å": {"Pt–In": 2.76, "Mg–Pt": 2.8}, "neighbours": {"Mg": "3 Pt (1 at 2.80 and 2 at 2.88 Å) and 10 In (2 at 3.29 and 8 at 3.32 Å)", "Pt": "6 In (4 at 2.76 and 2 at 2.84 Å) and 3 Mg (1 at 2.80 and 2 at 2.88 Å)", "In": "3 Pt (2 at 2.76 and 1 at 2.84 Å), 4 In (1 at 2.87, 2 at 3.04 and 1 at 3.36 Å) and 5 Mg (1 at 3.29 and 4 at 3.32 Å)"}, "lowest_mixture_of_other_formulas": [{"formula": "Mg7Pt4In5", "space_group": "P-6m2", "share_of_atoms": 0.571, "formation_energy_eV_per_atom": -0.631, "structure_is_from": "our own calculations"}, {"formula": "PtIn4", "space_group": "R-3m", "share_of_atoms": 0.268, "formation_energy_eV_per_atom": -0.373, "structure_is_from": "our own calculations"}, {"formula": "PtIn2", "space_group": "Fm-3m", "share_of_atoms": 0.161, "formation_energy_eV_per_atom": -0.608, "structure_is_from": "the Materials Project"}], "energy_above_that_mixture_meV_per_atom": 14}, "notes_on_the_results": {"notes": ["The relaxed crystal is itself among the listed phases, one built by analogy with a form of CaPtIn₂.", "No moments survive from a start with parallel spins."]}, "run_times": {"relaxation_and_ground_state": ["The learned potential PET-MAD, first guess at the structure, which DFT may not use (8 atoms): 11 s on 4 vCPUs (Intel Xeon).", "Our DFT code, r²SCAN single point, 4 runs (8 atoms): from 11 s (72 k-points, spin-polarised) to 23 s (576 k-points) on 4 vCPUs (AMD EPYC), summing to 66 s.", "Our DFT code, r²SCAN relaxation, 3 runs (8 atoms): from 6 s (240 k-points, 2 steps) to 14 s (240 k-points, 8 steps) on 16 vCPUs (AMD EPYC), summing to 32 s.", "Our DFT code, r²SCAN single point with band energies (8 atoms, 320 k-points, bands at 242 k-points): 19 s on 16 vCPUs (AMD EPYC).", "Our DFT code, r²SCAN single point with density of states (8 atoms, 108 k-points, 864-point k-mesh for the density of states): 20 s on 4 vCPUs (AMD EPYC).", "Our DFT code, r²SCAN+SOC single point with density of states (8 atoms, 108 k-points, 864-point k-mesh for the density of states): 24 s on 16 vCPUs (AMD EPYC).", "Together these used 26 vCPU-minutes."]}}